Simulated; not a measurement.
{"material": "bilayer PdSeS", "family": "van der Waals bilayers", "design": {"layer": "PdSeS"}, "joint": "bilayer PdSeS", "method": "Two layers in vacuum, at 0 K, with their atoms and lattice relaxed in r²SCAN+rVV10 (PAW, 500 eV, and 700 eV for the lattice). They are also pressed up to 1.2 Å closer and relaxed again, and the lower minimum is kept. Stiffnesses are those between the layers' centres of mass, with each plane of atoms free to move as a whole, and that for shear is the mean of two directions. The parted layers keep the joint's lattice. Where a crystal has two unlike gaps that alternate, only one is calculated. Band gaps are found on a k-mesh, where any spin–orbit shift is r²SCAN's, and any shift to HSE06 is interpolated from a mesh that may be coarser. Energies and forces have no spin–orbit coupling or dipole correction. No other stacking, magnetic order or charge-density wave is sought.", "check_against_measurements": {"summary": "Against the shear modes of few-layer graphene, hBN and 18 stacks of chalcogenides, measured by Raman scattering or pump and probe, the mean shear stiffness was 38% off in a change between two of them, and it met the check's bar only without Bi₂Te₃ (Zhao et al., 2014), which had been set aside beforehand. It was too low in every case, and by 26 to 62% in the tellurides, among them MnBi₂Te₄ (Bartram et al., 2022), the only magnet or ternary, and one crystal's softer direction was threefold off (Froehlicher et al., 2017). Against breathing modes the normal stiffness was too low in 17 of 20 crystals, and most of its error is from Bi₂Te₃ and MnBi₂Te₄, whose measurements others contradict. The gap was 0.15 Å wider on average than 26 bulk crystals' (Crystallography Open Database), or 0.08 Å without the four whose outermost atoms are pnictogens. The work of separation missed its bar, and at 0.19 J/m² off in a change did no better than predicting none.", "properties": {"shear stiffness": {"bar": "met", "least_change_taken_as_resolved": "40%"}, "normal stiffness": {"bar": "missed, with an error in a change of 76% on all 20 crystals, against a bar of 28%, and 104% for predicting no change", "least_change_taken_as_resolved": "80%"}, "gap between the layers": {"bar": "missed, with an error in a change of 0.33 Å, against a bar of 0.15, and 0.64 for predicting no change", "least_change_taken_as_resolved": "0.35 Å"}}, "failed": {"work of separation": "an error in a change of 0.19 J/m², against a bar of 0.10 and 0.19 for predicting no change"}}, "start": "The layers began as they lie in a library's structure of the crystal, which a learned potential had relaxed. The library doesn't list that structure as measured. Their gap began at 2.69 Å. Once relaxed, they were pressed 0.6 Å closer and relaxed again, which led to the same energy, within 0.002 J/m².", "spins": "The calculation has no spin polarisation.", "k_mesh": [10, 10], "values": {"normal_stiffness_GPa_per_nm": 77.5, "breathing_mode_per_cm": 43.7, "breathing_mode_share_of_rigid_motion": 0.98, "shear_stiffness_GPa_per_nm": 22.6, "shear_modes_per_cm": [20.6, 26.3], "gap_between_outermost_nuclei_angstrom": 2.393, "nearest_atoms": "Se–Pd", "nearest_distance_angstrom": 3.22, "work_of_separation_J_per_m2": 0.407, "rigid_pull_angstrom_and_J_per_m2": [[-0.3605, 0.0897], [-0.1805, 0.0183], [-0.0005, 0.0], [0.1795, 0.0122], [0.3595, 0.041], [0.5395, 0.0777], [0.7195, 0.1167], [0.8995, 0.1549], [1.0795, 0.1904]], "one_layer_as_it_lies_in_the_joint": {"method": "HSE06 plus r²SCAN's spin–orbit shift", "band_gap_eV": 2.2}, "bilayer": {"method": "HSE06 plus r²SCAN's spin–orbit shift", "band_gap_eV": 1.73}}, "structure_before_relaxing": {"lattice_angstrom": [[5.6524, 0.0, 0.0], [0.0, 5.7695, 0.0], [0.0, 0.0, 21.6]], "symbols": ["Pd", "Se", "S", "Se", "S", "Pd", "Pd", "S", "S", "Se", "Se", "Pd"], "positions_angstrom": [[2.791, 0.045, 8.728], [2.208, 3.541, 9.453], [3.433, 2.213, 8.085], [5.034, 5.113, 7.992], [0.607, 0.672, 9.359], [5.618, 2.84, 8.717], [2.861, 2.93, 12.872], [5.045, 3.557, 12.241], [2.219, 5.097, 13.515], [0.618, 2.229, 13.608], [3.444, 0.656, 12.147], [0.035, 5.724, 12.883]], "layer": [0, 0, 0, 0, 0, 0, 1, 1, 1, 1, 1, 1]}, "structure": {"lattice_angstrom": [[5.5793, 0.0, 0.0], [0.0, 5.7098, 0.0], [0.0, 0.0, 19.44]], "symbols": ["Pd", "Se", "S", "Se", "S", "Pd", "Pd", "S", "S", "Se", "Se", "Pd"], "positions_angstrom": [[2.71, 0.049, 7.838], [2.125, 3.502, 8.524], [3.326, 2.19, 7.151], [4.915, 5.054, 7.066], [0.531, 0.663, 8.437], [5.467, 2.818, 7.844], [2.869, 2.904, 11.603], [5.048, 3.517, 11.003], [2.253, 5.044, 12.29], [0.665, 2.199, 12.374], [3.455, 0.647, 10.917], [0.113, 5.672, 11.596]], "layer": [0, 0, 0, 0, 0, 0, 1, 1, 1, 1, 1, 1]}, "run_times": ["r²SCAN+rVV10 relaxation of the lattice in the DFT code, 2 runs (12 atoms): 236 to 243 s each on 16 vCPUs (AMD EPYC).", "r²SCAN+rVV10 relaxation (12 atoms): 16 s on 16 vCPUs (AMD EPYC).", "r²SCAN+rVV10 relaxation, 2 runs (6 atoms): 275 to 286 s each on 4 vCPUs (AMD EPYC).", "r²SCAN+rVV10 single points, 7 runs (12 atoms): 55 to 606 s each on 16 vCPUs (AMD EPYC, Intel Xeon).", "r²SCAN+rVV10 band edges, 4 runs (6 to 12 atoms): 8 to 31 s each on 16 vCPUs (AMD EPYC, Intel Xeon).", "r²SCAN spin–orbit band edges, 2 runs (6 to 12 atoms): 50 to 89 s each on 16 vCPUs (AMD EPYC).", "HSE06 band edges, 2 runs (6 to 12 atoms): 50 to 59 s each on 16 vCPUs (AMD EPYC)."]}